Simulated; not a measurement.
{"formula": "Y2Pd3Al", "space_group": "P6_3/mmc", "property": "electric field gradients and quadrupole couplings", "method": {"name": "r²SCAN", "program": "our DFT code", "known_error": "In our tests on 74 crystals, 83 quadrupole couplings of various elements lay typically 10% from the measured ones, and within 25% four times in five, though small ones can be far off."}, "notes": ["The gradients are for atoms at rest. Vzz is the tensor's principal value of largest size. A coupling is the size of eQVzz/h, for the isotope's tabulated quadrupole moment Q (Stone, IAEA, INDC(NDS)-0833, 2021).", "The gradient at Pd is what is left of large parts that cancel. In our repeats of gradients over 0.3 × 10²¹ V/m² that passed our other checks, our DFT code's and VASP's sizes differed by over a quarter at 3 of 36 sites of Pd and 12 of 55 of Pt."], "caution": "Some of these results are doubtful; see the notes after them.", "values": {"sites": {"Y": {"Vzz_1e21_V_per_m2": 1.82, "asymmetry": 0.0}, "Pd": {"Vzz_1e21_V_per_m2": -6.56, "asymmetry": 0.47, "isotope": "105Pd", "quadrupole_coupling_size_MHz": 105, "highest_NQR_line_MHz": 30.2}, "Al": {"Vzz_1e21_V_per_m2": -0.53, "asymmetry": 0.0, "Vzz_axis": "along c", "isotope": "27Al", "quadrupole_coupling_size_MHz": 1.9, "highest_NQR_line_MHz": 0.569}}}, "structure": {"cell": {"a": 5.583, "c": 8.309}, "sites": [["Y", "4f", "1/3", "2/3", 0.0566], ["Pd", "6h", 0.8326, 0.6652, 0.25], ["Al", "2a", 0, 0, 0]], "relaxed_in": "r²SCAN", "starting_structure": "a calculated one from the Alexandria database"}, "ground_state": {"method": "r²SCAN", "program": "our DFT code", "energy_above_hull_meV_per_atom": 49, "magnetic_order": "none"}, "notes_on_the_results": {"notes": ["At Al, a coarser mesh of k-points changes the gradient by 5%.", "By Löwdin's projections, Al's p orbital along the axis of Vzz holds 0.81 electrons, and the two across it 0.84 each on average. These counts move charge from anions to cations, so they compare only between sites with like neighbours, and to about 0.03 electron. In our tests an imbalance of under 0.2 electron followed the gradient poorly.", "At Y and Pd, a coarser mesh of k-points may change the gradient by up to a quarter, or by 0.04 × 10²¹ V/m² where it is small."]}, "run_times": {"this_property": ["Our DFT code, r²SCAN single point with electric field gradients (12 atoms, 1,152 k-points): 9 s on 16 vCPUs (AMD EPYC).", "Our DFT code, r²SCAN single point with electric field gradients (12 atoms, 486 k-points): 17 s on 4 vCPUs (AMD EPYC).", "Our DFT code, r²SCAN single point (12 atoms, 486 k-points): 28 s on 4 vCPUs (AMD EPYC).", "Together these used 5.4 vCPU-minutes."]}}